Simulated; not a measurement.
{"film": "amorphous In–Ga oxide (In:Ga = 3:1)", "defect": "one added H", "method": "Plane-wave PAW DFT in VASP 6.6.1, with the potentials In_d, Ga_d_GW, Zn, O and H, at 450 eV, in a periodic amorphous cell of about 72 metal atoms, made self-consistent at the one k-point (¼, ¼, ¼). Each run begins with a rough one in PBEsol, which in a charged cell gives a BRMIX warning, as it starts from neutral atoms. Every run is a single point at a structure that r²SCAN relaxed in our DFT code, in a cell that a learned potential had quenched. A defect's structure is a minimum from a search about one site. It needn't be the lowest there, nor its charge the stable one. The cell has one defect for about 100 O, and a uniform background cancels any charge. Its O are matched to the perfect film's by the least movement, which also names any vacant site, and a distance from the defect is from the nearest of that site and its H. r²SCAN and LAK are meta-GGAs, and HSE06 is a screened hybrid. A quadrupole coupling, as NMR sees it, is C_Q = eQV_zz/h, where V_zz is the largest principal value in size of the electric field gradient at the nucleus, with the atoms at rest and no spin. η is that tensor's asymmetry, from 0 to 1, and near 1 the sign of C_Q means little. Q is 2.85783 for ²H, −25.58 for ¹⁷O, 772 for ¹¹⁵In, 107 for ⁷¹Ga and 122 for ⁶⁷Zn, in mb (Pyykkö, Mol. Phys. 116, 1328, 2018), the last good to 8%. The cores are frozen, so their polarisation is left out. The atoms described are any H, any hydroxyl's O, the nearest metal to any H on metal and, where electrons are trapped, the nearby metal or pair of metals whose spheres gain most s electrons in r²SCAN. Beside an H, those must also match the metals that hold the electrons in our DFT code. If that leaves no O or no metal, the most changed one is added, which is that within 4 Å whose 1s level the defect moves most, up or down. In, Ga and Zn count as bonded to O within 2.65, 2.35 and 2.5 Å, and to H within 2.45, 2.2 and 2.25, and H to O within 1.3.", "film's_making": "The film is modelled by 8 cubic, periodic and stoichiometric cells of 180 atoms, with no surface and no hydrogen of their own. A learned potential cooled each from a melt, at 10 K/ps from 1,900 to 700 K, at no pressure. r²SCAN relaxed the cells to zero pressure, though a cube keeps a shear stress of about 1 GPa, and aged them: it put a vacancy (neutral, and +2) or a proton at each O, or a hydride beside each metal atom, relaxed, undid that and relaxed again, and kept any form that was over 0.04 eV lower with no O–O or metal–metal bond. A wider search can still find lower ones. A sputtered or ALD film isn't made so, and its structure may differ.", "known_errors": "Against PySCF's r²SCAN with all electrons in 11 small molecules, the gradients at In, Ga and Zn were on average 10 to 12% too small with the usual potentials, and 2 to 4% with semicore ones, which free the next s and p shells. With either they were about 4% too small at O, and 3% too large at H. In four cells of amorphous InGaZnO₄, semicore potentials raised In's by 10%, Ga's by 9% and Zn's by 4%. No value here is corrected for that. In five defects' cells with the usual potentials, a cutoff of 600 eV or four k-points moved an element's in r²SCAN by under 1% on average. No larger cell was tried, and no second code has repeated a film.", "lab_check": "Against seven measured couplings of Zn, Ga and O in crystalline oxides and hydroxides, r²SCAN's median miss was 20%, which misses our bar of 15%, LAK's 20% and HSE06's 18%. r²SCAN's were 20 to 26% too small at three Ga, 43% at the one Zn, and up to 17% too large at three O. With semicore potentials, which we tried afterwards, its median miss was 18%. We found none at In or H, or in a film.", "series": "Quadrupole couplings: added H atoms in amorphous In–Ga oxide (In:Ga = 3:1)", "cell": {"name": "cell 6, site 172", "atoms_with_no_defect": "In54 Ga18 O108", "side_Å": 13.28, "film's_density_g/cm³": 6.51}, "charge": "−1", "hydrogen_is": "H on metal", "atoms_within_4_Å_of_the_defect_or_described_below,_by_their_numbers_in_this_cell,_xyz_in_Å": "H 180: 0.00 0.00 0.00; In 13: 1.25 0.30 1.25; In 11: -1.73 0.03 -0.86; O 113: -0.25 0.61 -2.25; O 111: 0.77 -1.84 1.42; O 172: -1.95 1.52 0.66; O 153: -0.90 -2.14 -1.39; O 103: 2.26 1.53 -0.32; O 90: -0.10 0.86 2.71; In 24: -1.06 -2.55 0.82; O 99: -2.77 -1.27 0.72; In 21: 0.39 -1.35 -2.89; In 48: 1.76 1.50 -2.39; O 146: 3.22 -0.69 1.13; In 12: 2.51 -2.64 0.60; In 17: -0.96 2.72 2.31; O 118: -2.81 1.69 -1.87; O 105: 0.39 3.69 1.17; O 128: 2.18 -0.42 -3.24; In 26: -3.45 0.63 1.91", "about_this_form": ["This form came from a search for H on metal, which usually isn't the lowest at this charge: in r²SCAN a hydroxyl beside a metal–metal bond is often lower."], "nuclei": [{"nucleus": "²H of atom 180", "is": "an H on metal", "neighbours_(and_how_many_O_each_metal_has)": "In at 1.80 Å (5 O), In at 1.93 Å (6 O); nearest O at 2.34 and 2.44 Å", "C_Q_MHz": {"r²SCAN": 0.082, "LAK": 0.085, "HSE06": 0.084}, "η": {"r²SCAN": 0.02, "LAK": 0.02, "HSE06": 0.03}}, {"nucleus": "¹⁷O of atom 111", "is": "the most changed O within 4 Å", "neighbours_(and_how_many_O_each_metal_has)": "In at 2.05 Å (5 O), In at 2.09 Å (5 O), In at 2.19 Å (5 O)", "from_the_defect_Å": 2.44, "in_the_perfect_film": "In at 2.07 Å (5 O), In at 2.07 Å (6 O), In at 2.15 Å (5 O)", "moved_from_there_Å": 0.8, "in_the_perfect_film_in_r²SCAN": {"C_Q_MHz": 4.6, "η": 0.46}, "C_Q_MHz": {"r²SCAN": 4.86, "LAK": 4.56, "HSE06": 5.15}, "η": {"r²SCAN": 0.77, "LAK": 0.77, "HSE06": 0.77}}, {"nucleus": "¹¹⁵In of atom 13", "is": "the nearest metal to an H on metal", "neighbours": "O at 2.07, 2.19, 2.21, 2.24 and 2.31 Å; H at 1.80 Å; nearest metal Ga at 3.07 Å", "from_the_defect_Å": 1.8, "in_the_perfect_film": "O at 2.02, 2.07, 2.11, 2.20 and 2.24 Å; nearest metal Ga at 3.06 Å", "moved_from_there_Å": 0.2, "in_the_perfect_film_in_r²SCAN": {"C_Q_MHz": 307, "η": 0.6}, "C_Q_MHz": {"r²SCAN": 169, "LAK": 169, "HSE06": 177}, "η": {"r²SCAN": 0.45, "LAK": 0.44, "HSE06": 0.44}}], "other_atoms_within_4_Å": {"columns": "the atom (and its neighbours), its distance from the defect in Å, C_Q in MHz in the perfect film in r²SCAN, the same here in r²SCAN, LAK and HSE06, and η here in r²SCAN", "rows": ["In 11 (6 O and 1 H, was 6 O) 1.93 145 63 64 64 0.25", "O 113 (In4) 2.34 2.76 3.52 3.35 3.74 0.15", "O 172 (In3Ga) 2.56 2.39 2.77 2.65 2.89 0.47", "O 153 (In5, was In4) 2.71 -1.27 -2.03 -1.88 -2.16 0.45", "O 103 (In4) 2.75 2.49 1.95 1.85 2.00 0.78", "O 90 (In3) 2.84 6.67 6.62 6.16 6.86 0.35", "In 24 (5 O, was 6 O) 2.88 -175 -198 -197 -210 0.86", "O 99 (In4) 3.13 2.62 3.04 2.90 3.15 0.68", "In 21 (5 O) 3.21 283 256 254 268 0.69", "In 48 (6 O) 3.33 127 122 121 129 0.68", "O 146 (In3Ga) 3.48 1.93 1.54 1.49 1.57 0.78", "In 12 (5 O) 3.69 258 260 256 271 0.74", "In 17 (6 O) 3.69 -248 -233 -234 -243 0.40", "O 118 (In3Ga) 3.77 1.61 -1.63 -1.56 -1.66 0.94", "O 105 (In3) 3.89 4.92 4.86 4.36 5.19 0.66", "O 128 (In3) 3.92 4.99 4.85 4.52 5.08 0.49", "In 26 (7 O, was 6 O) 3.99 -152 -172 -171 -182 0.46"]}, "run_times": ["r²SCAN ground state, with core levels and field gradients, in VASP, 2 runs (180 to 181 atoms): 409 to 853 s each on 16 vCPUs (AMD EPYC).", "LAK ground state, with core levels and field gradients, in VASP (181 atoms): 959 s on 16 vCPUs (AMD EPYC).", "HSE06 ground state, with core levels and field gradients, in VASP (181 atoms): 2,641 s on 16 vCPUs (Intel Xeon)."]}